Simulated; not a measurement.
{"formula": "NiS", "space_group": "R3m", "property": "relaxed structure and ground state", "method": {"name": "PBE", "program": "VASP 6.6.1", "in_general": "The crystal is relaxed with density functional theory in VASP, a plane-wave PAW code, using PBE, a GGA functional, with spin. DFT starts from a learned potential's guess (PET-MAD or PET-OMat) where that lies near the starting structure, and from the starting structure too where the guess goes far. A few collinear magnetic orders are tried wherever a moment survives, and the relaxation keeps the starting symmetry unless such an order lowers it. All this is at 0 K, for perfectly ordered crystals, without zero-point energy, spin–orbit coupling, a Hubbard U or long-range dispersion forces. VASP gives the energies, forces and stresses, and our own optimiser moves the atoms and the cell, with the stress corrected for the finite cutoff."}, "structure": {"cell": {"a": 9.589, "c": 3.143}, "sites": [["Ni", "9b", 0.088, 0.912, 0], ["S", "9b", 0.2213, 0.7787, 0.142]], "relaxed_in": "PBE", "starting_structure": "a measured one from the Crystallography Open Database", "before_relaxation": {"space_group": "R3m", "cell": {"a": 9.607, "c": 3.143}, "sites": [["Ni", "9b", 0.0877, 0.9123, 0], ["S", "9b", 0.2211, 0.7789, 0.1421]]}}, "values": {"volume_Å3_per_atom": 13.91, "density_g_per_cm3": 5.42, "formation_energy_eV_per_atom": -0.362, "band_gap_eV": 0.0, "magnetic_order": "none"}, "measured": ["Measured at an unlisted temperature: a = 9.607 Å and c = 3.143 Å (Grice and Ferguson, The Canadian Mineralogist 12, 248, 1974; COD 9004078). The relaxed volume is 0.4% smaller. In the measured cell, the relaxed fractional coordinates put every atom within 0.01 Å of its measured place."], "notes_on_the_results": {"notes": ["Relaxed NiS: space group R3m, 6 atoms in the primitive cell, 13.91 Å³ per atom, 5.42 g/cm³", "Neighbours: Ni has 5 S (3 at 2.26 and 2 at 2.37 Å) and 2 Ni at 2.53 Å. S has 5 Ni (3 at 2.26 and 2 at 2.37 Å).", "Formation energy: −0.362 eV per atom, from ferromagnetic fcc Ni (space group Fm-3m) and orthorhombic S₈ (space group Fddd).", "Magnetism: no moments. No lower state came from starting with parallel or opposed spins.", "Band gap (PBE): none, so it is a metal. The density of states at the Fermi level, averaged over about 0.1 eV, is 0.52 per eV per atom."]}, "run_times": {"this_calculation": ["VASP, PBE single point, 10 runs: from 17 s (6 atoms, 360 k-points, light settings) to 3.6 min (12 atoms, 180 k-points, spin-polarised, light settings) on 16 vCPUs, summing to 15 min.", "The learned potential PET-OMat, finite-difference Hessian to precondition DFT's relaxation (6 atoms): 10 s on 4 vCPUs (AMD EPYC).", "VASP, PBE relaxation (6 atoms, 250 k-points, 3 steps): 45 s on 16 vCPUs (AMD EPYC).", "VASP, PBE single point with band energies (6 atoms, 512 k-points, bands at 184 k-points): 73 s on 16 vCPUs (AMD EPYC).", "Together these used 4.5 vCPU-hours."]}}